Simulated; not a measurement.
{"formula": "NiSbO2I", "space_group": "P2_1/m", "property": "relaxed structure and formation energy", "method": {"name": "r²SCAN+U+rVV10 (U = 2.4 eV on Ni)", "program": "our DFT code", "known_error": "On oxides and halides with a U in our tests, it missed measured formation enthalpies by 0.03 eV per atom and volumes by 2% on average. Its competing phases and elements may have used any of our builds. Put on one zero, their energies agreed within 0.13 meV per atom in nine of ten, but about one magnetic run in fifty ended in another state."}, "notes": ["The values with spin–orbit coupling rest on a further run, with no atom moved and the spins started along c. All the others leave it out. In our tests on six compounds, our DFT code and VASP differed by 0.01 eV per atom on average in the coupling's effect on the formation energy.", "The hull is built from a list of measured and predicted phases of these elements, in the same method. Most of those were relaxed by a learned potential and then loosely by DFT, which in a few left the potential's cell as it was.", "The energies of the metals with a U, and of O₂, F₂ and Cl₂, each have a shift that is fitted to measured formation enthalpies.", "A label such as O1 counts that element's sites, in the structure's order.", "Our list of phases has no other structure of this formula, so none was compared.", "Its gap is called direct or indirect in the zone of the magnetic cell, which is twice as large as the crystal's primitive cell and folds its bands.", "In our tests on oxides of divalent Mn or Ni, the gap in r²SCAN with a U was mostly too narrow, by up to 1.8 eV.", "With spin–orbit coupling a gap in r²SCAN+U+rVV10 is usually too narrow, so it needn't be nearer the real one than the gap without.", "r²SCAN+U+rVV10 can choose the wrong magnetic order, or give one to a crystal that really has none."], "caution": "Some of these results are doubtful; see the notes after them.", "values": {"formation_energy_eV_per_atom": -0.997, "energy_above_hull_meV_per_atom": 98, "band_gap_eV": 1.35, "gap_is_direct": false, "least_direct_gap_eV": 1.36, "density_g_per_cm3": 5.64, "volume_Å3_per_atom": 19.99, "magnetic_order": "antiferromagnetic", "kind_of_order_is_decided_in_this_method": true, "net_moment_μB_per_formula_unit": 0.0, "formation_energy_with_spin_orbit_eV_per_atom": -0.984, "band_gap_with_spin_orbit_eV": 1.19, "dimensions_of_bonding": 2, "is_polar": false, "nearest_neighbours_Å": {"Ni–O": 2.0, "Sb–O": 2.03, "Ni–I": 2.58}, "neighbours": {"Ni": "4 O (1 at 2.00, 1 at 2.05 and 2 at 2.10 Å) and 1 I at 2.58 Å [NiO₄I square pyramid]", "Sb": "4 O (1 at 2.03, 1 at 2.12 and 2 at 2.22 Å), 3 Ni (2 at 3.17 and 1 at 3.42 Å), 3 I (1 at 3.42 and 2 at 3.57 Å) and 2 Sb at 3.52 Å", "O1": "3 Ni (1 at 2.00 and 2 at 2.10 Å) and 1 Sb at 2.03 Å", "O2": "1 Ni at 2.05 Å and 3 Sb (1 at 2.12 and 2 at 2.22 Å)", "I": "1 Ni at 2.58 Å and 3 Sb (1 at 3.42 and 2 at 3.57 Å)"}, "shortest_distances_of_other_pairs_Å": {"Ni–Ni": 2.87}, "lowest_mixture_of_other_formulas": [{"formula": "NiSb2O4", "space_group": "P4_2/mbc", "share_of_atoms": 0.467, "formation_energy_eV_per_atom": -1.433, "structure_is_from": "the Materials Project"}, {"formula": "SbI3", "space_group": "R-3", "share_of_atoms": 0.267, "formation_energy_eV_per_atom": -0.367, "structure_is_from": "the Materials Project"}, {"formula": "NiO", "space_group": "Fm-3m", "share_of_atoms": 0.267, "formation_energy_eV_per_atom": -1.23, "structure_is_from": "the Materials Project"}], "energy_above_that_mixture_meV_per_atom": 98}, "structure": {"cell": {"a": 7.051, "b": 4.082, "c": 6.983, "beta": 95.99}, "sites": [["Ni", "2e", 0.0562, 0.25, 0.1386], ["Sb", "2e", 0.1739, 0.25, 0.626], ["O", "2e", 0.0128, 0.25, 0.8513], ["O", "2e", 0.9489, 0.25, 0.3998], ["I", "2e", 0.4202, 0.25, 0.2295]], "relaxed_in": "r²SCAN+U+rVV10 (U = 2.4 eV on Ni)", "before_relaxation": {"source": "a guess, made by putting other elements into a known structure and scaling its cell", "space_group": "P2_1/m", "cell": {"a": 6.624, "b": 4.181, "c": 7.315, "beta": 91.82}, "sites": [["Ni", "2e", 0.0708, 0.25, 0.1354], ["Sb", "2e", 0.1894, 0.25, 0.6165], ["O", "2e", 0.0178, 0.25, 0.8549], ["O", "2e", 0.9486, 0.25, 0.3998], ["I", "2e", 0.4408, 0.25, 0.2199]]}}, "notes_on_the_results": {"notes": ["DFT reaches this structure both by itself and after a learned potential has taken the relaxation's first steps. No distortion of lower symmetry was looked for, except any that an order of spins or orbitals brings, so the crystal may be unstable against one.", "Through its 4 O and 1 I, Ni shares edges with 2 Ni and 3 Sb, and corners with 2 Ni (Ni–O–Ni 153°) and 3 Sb. Through its 4 O and 3 I, Sb shares edges with 3 Ni and 6 Sb, and corners with 3 Ni.", "The strongest bonds, judged by their lengths, form layers, and the shortest contact between those is Sb–I at 3.57 Å.", "The formation energy is relative to Ni's fitted energy, rhombohedral Sb, O₂'s fitted energy and solid I₂.", "Occupations of the d shells' natural orbitals, out of 1 for each spin, with U = 2.4 eV on Ni: Ni, majority 1.00 × 3, 0.99 × 2 and minority 1.00 × 2, 0.99, 0.17, 0.15.", "The electrons with a U may settle in several states, and this is the lowest that a search found in this cell."]}, "run_times": {"relaxation_and_ground_state": ["The learned potential PET-OMat, first guess at the structure, which DFT may not use (10 atoms): 13 s on 4 vCPUs (Intel Xeon).", "Our DFT code, r²SCAN+U+rVV10 single point, 20 runs: from 8 s (10 atoms, 32 k-points, light settings) to 51 s (10 atoms, 90 k-points, spin-polarised, light settings) on 4 vCPUs (Intel Xeon), summing to 7.8 min.", "Our DFT code, r²SCAN+U+rVV10 single point, 15 runs (spin-polarised, light settings): from 7 s (20 atoms, 18 k-points) to 24 s (20 atoms, 3×3×3 k-mesh) on 16 vCPUs (Intel Xeon), summing to 3.4 min.", "Our DFT code, r²SCAN+U+rVV10 search for the lowest filling of the orbitals, 2 runs (spin-polarised, light settings): 68 s (10 atoms, 12 k-points) and 71 s (20 atoms, 8 k-points) on 4 vCPUs (Intel Xeon).", "Our DFT code, r²SCAN+U+rVV10 relaxation, 7 runs (spin-polarised): from 10 s (10 atoms, 32 k-points, 2 steps) to 70 s (20 atoms, 96 k-points, 5 steps) on 16 vCPUs (Intel Xeon), summing to 4.0 min.", "Our DFT code, r²SCAN+U+rVV10 single point with band energies, 4 runs (20 atoms, spin-polarised): from 17 s (3×3×3 k-mesh, bands at 13 k-points) to 1.7 min (96 k-points, bands at 120 k-points) on 16 vCPUs (Intel Xeon), summing to 3.7 min.", "Our DFT code, r²SCAN+U+rVV10+SOC single point with band energies, 2 runs (20 atoms, 3×3×3 k-mesh): 1.7 min (with a search for the band edges over many further k-points) and 1.7 min (bands at 13 k-points) on 16 vCPUs (Intel Xeon).", "Together these used 4.6 vCPU-hours."]}}